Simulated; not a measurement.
{"formula": "SrMg2Au4Zn", "space_group": "R-3m", "property": "relaxed structure and formation energy", "method": {"name": "r²SCAN", "program": "dft", "known_error": "On alloys and other crystals with few anions or none in our tests, it missed measured formation enthalpies by 0.05 eV per atom and volumes by 1.5% on average. Its competing phases and elements may have used any of our builds. Put on one zero, their energies agreed within 0.13 meV per atom in nine of ten, but about one magnetic run in fifty ended in another state."}, "notes": ["A learned potential took the relaxation's first steps, and DFT finished it. No distortion of lower symmetry was looked for, except any that an order of spins or orbitals brings, so the crystal may be unstable against one.", "The values with spin–orbit coupling rest on a further run, with no atom moved. All the others leave it out.", "The hull is built from a list of measured and predicted phases of these elements, in the same method. Most of those were relaxed by a learned potential and then loosely by DFT, which in a few left the potential's cell as it was.", "In our tests the cohesive energies of 22 transition metals missed by 0.4 eV per atom on average, and a compound carries its elements' errors in proportion.", "The states at the Fermi level are averaged over about 0.1 eV.", "A label such as Au1 counts that element's sites, in the structure's order.", "The formation energy is relative to fcc Sr (ferromagnetic in r²SCAN, unlike the real metal; the moments lower that metal by about 8 meV per Sr atom), hcp Mg, fcc Au and hcp Zn.", "Our list of phases has no other structure of this formula, so none was compared."], "structure": {"cell": {"a": 4.534, "c": 27.756}, "sites": [["Sr", "3a", 0, 0, 0], ["Mg", "6c", 0, 0, 0.2347], ["Au", "6c", 0, 0, 0.1338], ["Au", "6c", 0, 0, 0.4045], ["Zn", "3b", 0, 0, 0.5]], "relaxed_in": "r²SCAN", "before_relaxation": {"source": "a calculated one from the Alexandria database", "space_group": "R-3m", "cell": {"a": 4.577, "c": 28.03}, "sites": [["Sr", "3a", 0, 0, 0], ["Mg", "6c", 0, 0, 0.2351], ["Au", "6c", 0, 0, 0.1334], ["Au", "6c", 0, 0, 0.4033], ["Zn", "3b", 0, 0, 0.5]]}}, "values": {"formation_energy_eV_per_atom": -0.556, "energy_above_hull_meV_per_atom": 72, "cohesive_energy_eV_per_atom": 3.1, "band_gap_eV": 0.0, "states_at_fermi_level_per_eV_per_atom": 0.3, "unenhanced_sommerfeld_coefficient_mJ_per_K2_per_mol_of_atoms": 0.7, "density_g_per_cm3": 9.98, "volume_Å3_per_atom": 20.58, "magnetic_order": "none", "formation_energy_with_spin_orbit_eV_per_atom": -0.559, "band_gap_with_spin_orbit_eV": 0.0, "states_at_fermi_level_with_spin_orbit_per_eV_per_atom": 0.31, "dimensions_of_bonding": 3, "is_polar": false, "nearest_neighbours_Å": {"Au–Zn": 2.65, "Mg–Au": 2.73, "Sr–Au": 3.28}, "neighbours": {"Sr": "8 Au (6 at 3.28 and 2 at 3.71 Å) and 6 Mg at 3.79 Å", "Mg": "7 Au (3 at 2.73, 3 at 2.79 and 1 at 2.80 Å), 3 Zn at 3.23 Å and 3 Sr at 3.79 Å", "Au1": "3 Zn at 2.77 Å, 4 Mg (3 at 2.79 and 1 at 2.80 Å), 6 Au (3 at 3.14 and 3 at 3.19 Å) and 1 Sr at 3.71 Å", "Au2": "1 Zn at 2.65 Å, 3 Mg at 2.73 Å, 3 Au at 3.14 Å and 3 Sr at 3.28 Å", "Zn": "8 Au (2 at 2.65 and 6 at 2.77 Å) [cube]"}, "lowest_mixture_of_other_formulas": [{"formula": "MgAu", "space_group": "Pm-3m", "share_of_atoms": 0.5, "formation_energy_eV_per_atom": -0.61, "structure_is_from": "the Materials Project"}, {"formula": "SrAu2Zn2", "space_group": "I4/mmm", "share_of_atoms": 0.312, "formation_energy_eV_per_atom": -0.558, "structure_is_from": "OQMD"}, {"formula": "SrAu2", "space_group": "Imma", "share_of_atoms": 0.188, "formation_energy_eV_per_atom": -0.793, "structure_is_from": "the Materials Project"}], "energy_above_that_mixture_meV_per_atom": 72}, "notes_on_the_results": {"notes": ["No lower state came from starting with parallel spins."]}, "run_times": {"relaxation_and_ground_state": ["The learned potential PET-MAD, first guess at the structure, which DFT may not use (8 atoms): 15 s on 4 vCPUs (AMD EPYC).", "r²SCAN single point, 5 runs (8 atoms): from 11 s (50 k-points, spin-polarised) to 31 s (578 k-points) on 4 vCPUs (Intel Xeon), summing to 1.8 min.", "r²SCAN relaxation, 2 runs (8 atoms, 5 steps): 5 s (256 k-points) and 7 s (578 k-points) on 16 vCPUs (AMD EPYC).", "r²SCAN single point with band energies (8 atoms, 338 k-points, bands at 156 k-points): 10 s on 16 vCPUs (Intel Xeon).", "r²SCAN single point with density of states (8 atoms, 196 k-points, 1,568-point k-mesh for the density of states): 8 s on 16 vCPUs (Intel Xeon).", "r²SCAN+SOC single point with density of states (8 atoms, 196 k-points, 1,568-point k-mesh for the density of states): 30 s on 16 vCPUs (Intel Xeon).", "Together these used 24 vCPU-minutes."]}}